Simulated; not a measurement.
{"formula": "K2NdP2S7", "space_group": "P2_1/c", "property": "relaxed structure and formation energy", "method": {"name": "r²SCAN+rVV10", "program": "our DFT code"}, "notes": ["The hull is built from a list of measured and predicted phases of these elements, in the same method. Most of those were relaxed by a learned potential and then loosely by DFT, which in a few left the potential's cell as it was.", "A label such as K1 counts that element's sites, in the structure's order.", "Nd is calculated as trivalent, with its 4f electrons held in the core, so their moment and levels are left out. Its PAW file is pslibrary's, regenerated with an added f projector that was set by agreement with VASP.", "Holding 4f in the core leaves false steps in formation energy from one lanthanide to the next. The energy above the hull mostly cancels these steps. A frozen 4f shell overstates the lanthanides' contraction. In our r²SCAN tests against measured cells, insulators' volumes were typically 2% too large with Pr or Nd and 1 to 2% too small with Dy to Tm, against 0.5% too large with Y, La or Lu.", "The gap in r²SCAN+rVV10 is usually too narrow, but the 4f levels that are left out, above all Pr's and Tb's, can really lie inside a wide gap, and make the real one narrower still."], "values": {"formation_energy_eV_per_atom": -1.225, "energy_above_hull_meV_per_atom": 0, "band_gap_eV": 2.59, "gap_is_direct": true, "least_direct_gap_eV": 2.59, "density_g_per_cm3": 2.81, "volume_Å3_per_atom": 25.07, "magnetic_order_without_4f_moments": "none", "dimensions_of_bonding": 3, "is_polar": false, "nearest_neighbours_Å": {"P–S": 2.0, "Nd–S": 2.88, "K–S": 3.2}, "neighbours": {"K1": "9 S at 3.20 to 3.86 Å [1 more S at 4.45 Å]", "K2": "10 S at 3.21 to 3.78 Å", "Nd": "8 S at 2.88 to 3.13 Å", "P1": "3 S (1 at 2.00, 1 at 2.03 and 1 at 2.04 Å) and 1 P at 2.20 Å", "P2": "4 S (2 at 2.03, 1 at 2.04 and 1 at 2.06 Å)", "S1, S2, S4, S6 and S7": "1 P at 2.00 to 2.04 Å, 1 Nd at 2.91 to 3.13 Å and 3 K at 3.20 to 3.78 Å", "S3": "1 P at 2.04 Å, 1 Nd at 2.88 Å and 3 K (1 at 3.21, 1 at 3.36 and 1 at 3.86 Å)", "S5": "1 P at 2.06 Å, 2 Nd at 2.99 and 3.05 Å and 1 K at 3.33 Å"}, "shortest_distances_of_other_pairs_Å": {"Nd–P": 3.45, "K–P": 3.5}, "lowest_mixture_of_other_formulas": [{"formula": "K3Nd3P4S16", "space_group": "C2/c", "share_of_atoms": 0.722, "formation_energy_eV_per_atom": -1.273, "structure_is_from": "the Materials Project"}, {"formula": "K4P2S6", "space_group": "P2_1/c", "share_of_atoms": 0.222, "formation_energy_eV_per_atom": -1.123, "structure_is_from": "the Materials Project"}, {"formula": "K2P2S6", "space_group": "Immm", "share_of_atoms": 0.046, "formation_energy_eV_per_atom": -0.796, "structure_is_from": "the Materials Project"}, {"formula": "P", "share_of_atoms": 0.009}], "energy_above_that_mixture_meV_per_atom": -19}, "measured": ["Measured at an unlisted temperature: a = 9.048 Å, b = 6.774 Å, c = 20.776 Å and β = 108.30° (Schleid et al., Zeitschrift für anorganische und allgemeine Chemie 628, 7, 2002; COD 1532180). The relaxed volume is 0.5% smaller. In the measured cell, the relaxed fractional coordinates put every atom within 0.09 Å of its measured place.", "Measured: volume 25.19 Å³/atom (diffraction)."], "structure": {"cell": {"a": 8.94, "b": 6.816, "c": 20.722, "beta": 107.63}, "sites": [["K", "4e", 0.1599, 0.0277, 0.3092], ["K", "4e", 0.2497, 0.5068, 0.4918], ["Nd", "4e", 0.339, 0.0295, 0.6506], ["P", "4e", 0.0411, 0.0081, 0.455], ["P", "4e", 0.4283, 0.5137, 0.3315], ["S", "4e", 0.041, 0.2396, 0.5991], ["S", "4e", 0.0688, 0.7439, 0.0986], ["S", "4e", 0.2111, 0.0112, 0.7622], ["S", "4e", 0.2745, 0.0302, 0.4936], ["S", "4e", 0.4131, 0.072, 0.2204], ["S", "4e", 0.4345, 0.7446, 0.394], ["S", "4e", 0.4803, 0.2273, 0.8918]], "relaxed_in": "r²SCAN+rVV10", "before_relaxation": {"source": "a measured one from the Crystallography Open Database", "space_group": "P2_1/c", "cell": {"a": 9.048, "b": 6.774, "c": 20.776, "beta": 108.3}, "sites": [["K", "4e", 0.1593, 0.0179, 0.3069], ["K", "4e", 0.2495, 0.5081, 0.4894], ["Nd", "4e", 0.3393, 0.0273, 0.6506], ["P", "4e", 0.0377, 0.0075, 0.4549], ["P", "4e", 0.431, 0.5137, 0.3316], ["S", "4e", 0.0473, 0.2403, 0.5989], ["S", "4e", 0.0722, 0.7432, 0.0987], ["S", "4e", 0.2163, 0.0079, 0.7617], ["S", "4e", 0.2689, 0.0269, 0.4921], ["S", "4e", 0.4138, 0.0704, 0.2199], ["S", "4e", 0.441, 0.7459, 0.394], ["S", "4e", 0.4805, 0.2286, 0.8911]]}}, "notes_on_the_results": {"notes": ["DFT reaches this structure both by itself and after a learned potential has taken the relaxation's first steps. No distortion of lower symmetry was looked for, except any that an order of spins or orbitals brings, so the crystal may be unstable against one.", "Its formula gives only the ratio of its atoms. Judged by their distances, some form P2S6 groups.", "Through its 8 S, Nd shares edges with 3 P, and corners with 2 Nd and 2 P. Through its 3 S, P1 shares an edge with 1 Nd, and a corner with 1 Nd. Through its 4 S, P2 shares edges with 2 Nd, and a corner with 1 Nd. That count leaves out K.", "The formation energy is relative to bcc K, double hcp Nd, black P (measured enthalpies usually start from red P or else from white P, which lies higher) and orthorhombic S₈.", "Learned potentials relaxed some other structures of this formula and put them higher, and DFT didn't calculate them, so one may still be lower. The nearest is in space group C2, and is estimated to lie about 20 meV per atom higher.", "The relaxed crystal is itself among the listed phases, one from the Materials Project, and the Materials Project or the COD lists a sample in its space group.", "No moments survive from a start with parallel spins.", "The band gap is direct, at a point near k = (0.46, 0, −0.61). The conduction bands are as low at the zone-boundary point k = (0.5, 0, 0), to within 0.01 eV. Here k is in the reciprocal axes of the conventional cell."], "on_the_method": {"known_error": "On compounds with a large volume per atom in our tests, it missed measured formation enthalpies by 0.06 eV per atom and volumes by 1.7% on average. Its competing phases and elements may have used any of our builds. Put on one zero, their energies agreed within 0.13 meV per atom in nine of ten, but about one magnetic run in fifty ended in another state."}}, "run_times": {"relaxation_and_ground_state": ["The learned potential PET-OMat, first guess at the structure, which DFT may not use (48 atoms): 17 s on 4 vCPUs (AMD EPYC).", "Our DFT code, r²SCAN+rVV10 single point, 3 runs (48 atoms): from 18 s (8 k-points, spin-polarised) to 31 s (40 k-points) on 16 vCPUs (AMD EPYC), summing to 68 s.", "Our DFT code, r²SCAN+rVV10 relaxation, 2 runs (48 atoms): 21 s (9 k-points, 6 steps) and 30 s (8 k-points, 7 steps) on 16 vCPUs (AMD EPYC).", "Our DFT code, r²SCAN+rVV10 single point with band energies, 3 runs (48 atoms, 8 k-points): from 27 s (bands at 24 k-points) to 73 s (bands at 80 k-points) on 16 vCPUs (AMD EPYC), summing to 2.4 min.", "Together these used 71 vCPU-minutes."]}}